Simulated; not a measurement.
{"material": "amorphous Si₃₂Te₆₃Se₅", "nominal_atomic_percent": {"Se": 5.0, "Si": 32.0, "Te": 63.0}, "how_its_cells_were_made": "A learned potential (a NEP) cooled 6 melts of about 100 atoms (starting temperature 1200 K) at 0.7 K/ps, under 0.3 GPa, and another, PET-MAD, annealed them. VASP, in r²SCAN+rVV10 without spin, then relaxed each glass's atoms and volume at 0 K. The melts were cooled under a load, which was chosen to bring six trial glasses near their measured densities. So fast a quench leaves more disorder than a real glass has, and the composition may really crystallise or unmix.", "cell": "Number 5 of 6. One cell's values scatter about the glass's.", "atoms_in_the_cell": {"Se": 5, "Si": 32, "Te": 63}, "structure": {"method": "A learned potential's quench, last relaxed in r²SCAN+rVV10 by our DFT code.", "cubic_cell_side_angstrom": 15.317, "positions_angstrom": {"Se": [[3.41, 12.61, 11.44], [7.61, 6.05, 2.33], [14.06, 2.62, 13.39], [7.69, 13.52, 0.5], [9.68, 11.82, 12.93]], "Si": [[3.5, 14.89, 7.45], [6.42, 6.23, 14.18], [13.42, 6.55, 14.6], [1.78, 8.07, 4.05], [1.12, 9.56, 8.37], [11.08, 12.9, 14.39], [6.04, 13.55, 5.12], [13.04, 2.28, 7.17], [10.71, 3.82, 5.58], [5.35, 5.63, 2.33], [14.85, 0.48, 13.7], [0.78, 2.87, 12.36], [14.33, 7.94, 2.02], [12.65, 14.17, 3.4], [13.18, 14.53, 12.68], [3.21, 0.56, 3.77], [7.24, 11.65, 1.82], [4.31, 6.29, 4.33], [10.78, 12.33, 1.39], [7.67, 12.64, 13.65], [7.09, 0.47, 8.63], [9.92, 5.89, 12.9], [7.07, 3.94, 14.05], [0.07, 8.54, 5.55], [0.18, 15.04, 6.05], [7.41, 5.94, 6.54], [4.03, 11.57, 13.38], [8.89, 8.71, 7.54], [8.62, 4.02, 2.61], [2.41, 10.57, 11.1], [8.49, 3.87, 6.25], [3.85, 4.57, 12.15]], "Te": [[7.79, 6.85, 8.87], [2.49, 9.58, 13.41], [6.98, 14.85, 12.65], [1.86, 4.73, 13.7], [8.14, 2.83, 8.54], [4.71, 0.44, 9.48], [5.36, 14.8, 3.02], [6.33, 10.58, 13.2], [4.59, 7.07, 0.41], [1.44, 14.1, 4.06], [14.74, 6.92, 12.48], [12.74, 8.79, 0.27], [7.63, 2.48, 4.34], [13.62, 0.99, 2.41], [13.3, 13.78, 5.89], [4.28, 12.65, 6.61], [13.26, 8.01, 4.31], [11.17, 0.08, 13.97], [5.15, 2.58, 13.09], [0.05, 10.75, 10.32], [1.12, 9.33, 1.99], [4.75, 11.05, 1.6], [1.18, 14.36, 8.3], [9.33, 10.21, 1.48], [13.16, 11.98, 2.25], [3.13, 4.42, 9.77], [1.95, 5.54, 3.87], [0.11, 15.1, 0.74], [8.51, 7.65, 14.07], [0.18, 7.29, 7.73], [7.81, 14.85, 6.39], [12.48, 4.75, 7.14], [2.55, 2.11, 1.86], [5.27, 6.6, 11.96], [13.07, 14.5, 10.16], [15.3, 2.24, 6.09], [0.62, 10.89, 6.28], [8.32, 7.87, 5.2], [10.07, 12.49, 7.71], [11.78, 10.92, 9.21], [11.0, 4.65, 3.19], [13.32, 12.13, 13.43], [14.77, 5.59, 1.19], [12.56, 8.56, 11.86], [8.54, 14.58, 10.37], [3.49, 9.3, 9.2], [4.11, 8.8, 4.67], [7.92, 10.89, 8.38], [10.17, 14.28, 2.9], [5.1, 3.18, 1.74], [8.54, 2.68, 0.43], [4.98, 5.2, 6.45], [1.81, 0.55, 12.59], [11.52, 4.92, 14.59], [10.87, 6.74, 10.74], [11.21, 1.33, 5.71], [11.43, 8.75, 7.57], [3.73, 1.62, 5.99], [3.85, 13.11, 0.03], [7.54, 11.7, 4.31], [0.52, 3.35, 9.89], [12.72, 1.93, 9.67], [8.57, 3.97, 12.04]]}}, "density": {"method": "The volume that VASP's r²SCAN+rVV10 gave after the learned potential's quench.", "known_error": "It was about 4% under the measured density in 32 chalcogenide glasses and films.", "g_per_cm3": 4.31}, "thermal_conductivity": {"method": "Calculated by the harmonic theory of Allen and Feldman, in r²SCAN+rVV10 without spin, by our plane-wave PAW DFT code. That relaxed the cell's atoms again at its volume, to 0.003 eV/Å, and found its force constants by perturbation theory, at 300 eV and Γ. They were interpolated to 4×4×4 wavevectors, with the long-ranged forces of the Born charges. A mode's diffusivity sums its couplings to the others by the heat flux, and we gave that sum's delta function a Gaussian's standard deviation of 0.34 meV, which is four spacings of the lower half of the modes. The modes have Bose–Einstein statistics, and the structure is frozen at every temperature. Anharmonicity, the long free paths of sound waves, any electrons' heat and a film's interfaces are left out.", "known_error": "It usually reads low, and it failed its check on changes. For about 35 chalcogenide glasses and films at room temperature, it gave a median of about 0.75 of the measured value, and 0.6 to 1.15 for eight in ten. Most bulk selenides read about 0.7, as did Ge₂Sb₂Te₅, the best-measured film, while one laboratory's films and two Te-rich glasses mostly read high. It followed the changes among bulk Ge–Ga–Se glasses, but among like tellurides it did worse than assuming none. Other temperatures are unchecked, and many such glasses soften or crystallise below 600 K.", "at_300_k_w_per_m_k": 0.125, "along_x_y_and_z_at_300_k_w_per_m_k": [0.149, 0.0803, 0.145], "by_temperature_w_per_m_k": {"100 K": 0.109, "150 K": 0.116, "200 K": 0.12, "250 K": 0.123, "300 K": 0.125, "400 K": 0.126, "500 K": 0.127, "600 K": 0.128}}, "dielectric_response": {"method": "Perturbation theory in r²SCAN+rVV10 by our DFT code, on one shifted k-point, with the ions' part from the harmonic modes at Γ. One soft mode can dominate that part in a cell.", "known_error": "These weren't checked against measurements, and defect levels in a quenched cell's gap can inflate them. In 99 chalcogenide cells the electronic constant was a median 6% above that of a method in VASP, and the static one 9%.", "electronic_dielectric_constant": 7.65, "static_dielectric_constant": 10.5, "mean_born_charges_e": {"Se": -1.54, "Si": 1.87, "Te": -0.83}}, "run_times": ["r²SCAN+rVV10 relaxation, perturbation theory with a field and Allen–Feldman sums in our DFT code (100 atoms): 2,575 s on 16 vCPUs (AMD EPYC)."]}